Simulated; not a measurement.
{"formula": "MgZn3Ga", "space_group": "P2_1/m", "property": "optical response and colour of a metal", "method": {"name": "r²SCAN", "program": "dft", "known_error": "In our tests on 21 metals, its reflectance near 633 nm missed the measured one by 4 percentage points in the median, but by 19 to 28 in copper, TiN and AuAl₂, and in an earlier test by 38 in VN."}, "notes": ["The spectrum is that of independent particles, without local fields or spin–orbit coupling. The free electrons' damping isn't calculated, but taken as 0.1 eV. The transitions between bands are smeared by 0.1 eV, and their lifetimes, which would smooth peaks and dips, are left out.", "A reflectance is a flat surface's at normal incidence, and the colour is that of its mirror reflection in daylight. They and ε are means over polarisations. The film is free-standing and has that mean ε, and the sunlight is AM1.5G. The sphere is far smaller than the wavelength, and a value for a range is a mean over photon energy.", "The lowest plasmon is taken as the first energy at which ε₁ rises through zero with an ε₂ under 2, or under 5 if that zero is sharp. The strongest peak of energy loss can lie far higher. Over 8 eV ε₁ often grazes zero, so the plasmon can be many eV wide, and another zero could have counted. Its energy hasn't been tested against measurement."], "values": {"unscreened_plasma_energy_of_free_electrons_eV": 5.49, "least_unscreened_plasma_energy_over_polarisations_eV": 4.76, "polarisation_of_plasmon_and_onset": "in the direction in which the crystal conducts best", "lowest_plasmon_eV": 12.71, "interband_onset_eV": null, "reflectance_percent": {"450 nm": 79, "550 nm": 76, "633 nm": 74, "650 nm": 74}, "permittivity_at_633_nm": {"ε1": -22, "ε2": 45}, "interband_ε2": {"0.5 eV": 72, "0.75 eV": 82, "1 eV": 69, "1.25 eV": 67, "1.5 eV": 59, "2 eV": 43, "3 eV": 13, "5 eV": 2.3}, "plasmonic_quality_−ε1/ε2_at_633_nm": 0.48, "colour_CIELAB": {"L*": 90, "a*": 0, "b*": -2, "C*": 2}, "sunlight_absorbed_by_an_opaque_piece_percent": 25, "daylight_through_a_10_nm_film_percent": 8, "width_of_hyperbolic_range_eV": 0.0, "absorption_of_a_small_sphere_in_water_um2_per_um3": {"400 to 700 nm": 6.4, "700 to 1350 nm": 2.3}, "mean_interband_ε2_from_800_to_2500_nm": 71}, "structure": {"cell": {"a": 5.085, "b": 5.396, "c": 6.534, "beta": 111.63}, "sites": [["Mg", "2e", 0.216, 0.25, 0.2073], ["Zn", "2e", 0.7666, 0.25, 0.6556], ["Zn", "4f", 0.2349, 0.0083, 0.6659], ["Ga", "2e", 0.6251, 0.25, 0.977]], "relaxed_in": "r²SCAN", "starting_structure": "a calculated one from the Alexandria database"}, "ground_state": {"method": "r²SCAN", "program": "dft", "energy_above_hull_meV_per_atom": 77, "magnetic_order": "none"}, "notes_on_the_results": {"notes": ["The free electrons' plasma energy is 5.49 eV (5.9 perpendicular to the bc plane, 5.7 along b and 4.8 along c). The plasmon is given for light polarised in the direction in which the crystal conducts best. With the transitions between bands, the lowest plasmon lies at 12.71 eV, where that polarisation's ε₁ rises through zero and ε₂, with the free electrons' part, is 0.46.", "For light polarised in the direction in which the crystal conducts best, the ε₂ of the transitions between bands is already over 1 at 0.3 eV, the lowest energy that is looked at, so no onset is given. A clear window, in which it stays under 1 just above the plasmon, is looked for only where the plasmon lies under 5 eV.", "At 633 nm, depending on the polarisation, the reflectance runs from 71 to 77%, a contrast of 7 points by the unrounded values.", "The absorption of a small sphere of it in water has no strong, clear peak between 0.5 and 5 eV, but rises to 66 μm² per μm³ by 5 eV. The sphere's plasmon needs ε₁ near −3.5 and a small ε₂.", "From 0.51 eV to 1.49 eV, ε₁ is negative for one polarisation and positive for another. But to count as hyperbolic it has to be larger in size than ε₂ in both, and no such range is 0.05 eV wide. Within that stretch it comes nearest at 0.65 eV, where ε is −26 + 70i along b and 32 + 85i at 7° from c."]}, "run_times": {"this_property": ["r²SCAN single point with independent-particle optics (10 atoms, 350 k-points, 111 bands, k·p interpolation between the k-points): 3.2 min on 4 vCPUs (Intel Xeon)."]}}